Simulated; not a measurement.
{"formula": "Ba2ZrTiO6", "space_group": "Fm-3m", "property": "vacancy", "of": {"defect": "Ba vacancy", "charge": 0}, "method": {"name": "r²SCAN supercell, relaxed in a fixed cell", "program": "dft", "known_error": "In 25 pure metals the vacancy's energy was 0.3 eV from the measured one on average and up to 1.1 eV off, and five vacancies other than O's in compounds with a gap were 0.2 to 1.1 eV too low; no alloy or metallic compound was checked, and of magnetic compounds only two oxides, whose O vacancies were 0.3 and 0.9 eV too high."}, "notes": ["It is in a supercell of 60 atoms that repeats every 10.0 Å.", "In the compound the chemical potential of Ba is at most its element's, and wherever it is lower, the vacancy costs less by as much.", "Only the neutral defect was calculated, though in a crystal with a gap a charged one may cost less.", "The remaining notes are on the crystal's structure and ground state.", "The gap in r²SCAN is typically 20 to 30% too narrow, by our tests."], "caution": "Some of these results are doubtful; see the notes after them.", "values": {"formation_energy_with_its_atom_put_in_its_element_eV": 9.53, "the_same_with_no_atom_moved_eV": 10.37, "element_as": "bcc Ba (space group Im-3m)", "change_of_net_moment_muB": 1.9}, "structure": {"cell": {"a": 8.191}, "sites": [["Ba", "8c", 0.25, 0.25, 0.25], ["Zr", "4a", 0, 0, 0], ["Ti", "4b", 0.5, 0.5, 0.5], ["O", "24e", 0.2573, 0, 0]], "relaxed_in": "r²SCAN", "starting_structure": "a calculated one from the Open Quantum Materials Database"}, "ground_state": {"method": "r²SCAN", "program": "dft", "energy_above_hull_meV_per_atom": 1, "magnetic_order": "none"}, "notes_on_the_results": {"notes": ["Relaxing moves the nearest atoms: 12 O by 0.07 Å outwards.", "The crystal's gap in r²SCAN is 2.81 eV, and the vacancy leaves 2.0 holes in the valence band or near it. Electrons or holes crowd the band of so small a cell, and an estimate of that, 0.06 eV, has been taken off the energy.", "Many real oxides, nitrides and halides trap a hole on one or two anions beside a cation's vacancy, and a functional without exact exchange tends to spread it. So such a vacancy's empty levels may lie much deeper in the gap, and nothing here shows that it is a shallow acceptor.", "A learned potential (PET-OMat) gave DFT its first guess, and found no other low minimum by pushing the atoms around this vacancy. Two further starting structures for DFT had a new bond between two of the vacancy's anions. Those gave no clearly lower form. Also relaxed: the same site from a starting structure with bonded anions, 0.57 eV higher (its largest move is O's 1.62 Å and its shortest new contact is O–O at 1.48 Å); the same site from a starting structure with bonded anions, 0.60 eV higher (its largest move is O's 1.05 Å and its shortest new contact is O–O at 1.48 Å)."]}, "run_times": {"this_property": ["The learned potential PET-OMat, relaxations of a supercell with a vacancy (59 atoms, 1 defect position): 33 s on 16 vCPUs (Intel Xeon).", "r²SCAN relaxation in a fixed cell, 5 runs (8 k-points): from 20 s (59 atoms, 5 steps) to 43 s (59 atoms, 10 steps) on 16 vCPUs (AMD EPYC), summing to 2.5 min.", "r²SCAN single point, 10 runs (59 atoms, spin-polarised): from 23 s (8 k-points) to 59 s (3×3×3 k-mesh) on 16 vCPUs (AMD EPYC), summing to 5.6 min.", "r²SCAN single point, 2 runs (10 atoms): 6 s (48 k-points) and 9 s (162 k-points) on 4 vCPUs (AMD EPYC).", "Together these used 2.3 vCPU-hours.", "Its runs, timed or not, include those on the perfect crystal, but not any shared ones behind its element's energy."]}}